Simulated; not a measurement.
{"formula": "Co2Pd", "space_group": "Fd-3m", "property": "band gap", "method": {"name": "HSE06, without phonons or spin–orbit coupling", "program": "dft", "known_error": "In our tests HSE06 closed several narrow gaps, of up to 0.3 eV, and an optical one of 0.75 eV. A zero can also be false where the real crystal has a lower symmetry."}, "notes": ["The remaining notes are on the crystal's structure and ground state.", "r²SCAN puts the magnetic metals Cr, Fe and Co too low in energy beside many of their compounds, so one that has been made can seem unstable, most of all where that element is among its competing phases.", "r²SCAN can give a metal moments that are too large, or that the real one lacks, and can choose the wrong order."], "values": {"band_gap_eV": 0.0}, "structure": {"origin_choice": 2, "cell": {"a": 6.68}, "sites": [["Co", "16c", 0, 0, 0], ["Pd", "8b", 0.375, 0.375, 0.375]], "relaxed_in": "r²SCAN", "starting_structure": "a calculated one from the Open Quantum Materials Database"}, "ground_state": {"method": "r²SCAN", "program": "dft", "energy_above_hull_meV_per_atom": 32, "band_gap_eV": 0.0, "magnetic_order": "ferromagnetic"}, "notes_on_the_results": {"notes": ["Neither spin has a gap at the Fermi level in HSE06."]}, "run_times": {"this_property": ["HSE06 single point with band energies (6 atoms, 6×6×6 k-mesh, bands at 7 k-points, spin-polarised): 24 s on 16 vCPUs (AMD EPYC).", "HSE06 single point (6 atoms, 6×6×6 k-mesh, spin-polarised): 17 s on 16 vCPUs (AMD EPYC).", "Together these used 11 vCPU-minutes."]}}